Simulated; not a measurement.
{"formula": "AcBi3S6", "space_group": "P2_1/m", "property": "self-trapping of a carrier as a small polaron", "of": {"carrier": "hole"}, "method": {"name": "r²SCAN+rVV10 supercell at one k-point, searched from several distortions in PBEsol, with the carrier's self-interaction avoided by taking its energy from an orbital of the distorted, neutral cell and its forces from a run with a twentieth of it", "program": "VASP 6.6.1, with our DFT code for the permittivities", "known_error": "In 34 cases in oxides and halides, of which only three were free holes, it agreed with measurement on whether a carrier traps itself."}, "notes": ["Only a few of the crystal's bonds and sites were distorted, so a trap elsewhere isn't ruled out.", "The values leave out spin–orbit coupling.", "The remaining notes are on the crystal's structure and ground state.", "Without spin–orbit coupling, the gap in r²SCAN+rVV10 of a compound of Pb, Bi or Po can be far wider than the real one, as it is in PbTe and Bi₂Te₃.", "With spin–orbit coupling a gap in r²SCAN+rVV10 is usually too narrow, so it needn't be nearer the real one than the gap without."], "structure": {"cell": {"a": 11.604, "b": 4.088, "c": 11.766, "beta": 107.63}, "sites": [["Bi", "2e", 0.0551, 0.25, 0.1645], ["Bi", "2e", 0.3445, 0.25, 0.9042], ["Bi", "2e", 0.814, 0.25, 0.5206], ["Ac", "2e", 0.4545, 0.25, 0.3059], ["S", "2e", 0.0256, 0.25, 0.3835], ["S", "2e", 0.0996, 0.25, 0.9259], ["S", "2e", 0.3816, 0.25, 0.5353], ["S", "2e", 0.5745, 0.25, 0.8969], ["S", "2e", 0.6994, 0.25, 0.2486], ["S", "2e", 0.7572, 0.25, 0.7247]], "relaxed_in": "r²SCAN+rVV10", "starting_structure": "a calculated one from the Open Quantum Materials Database"}, "values": {"trapping_energy_eV": 0.0}, "ground_state": {"method": "r²SCAN+rVV10", "program": "our DFT code", "energy_above_hull_meV_per_atom": 0, "magnetic_order": "none"}, "notes_on_the_results": {"notes": ["The supercell has 60 atoms, and its images lie 11.6 Å apart. In that cell, at one mean-value k-point, away from Γ, VASP relaxed six starting distortions with PBEsol, in which none bound the hole, and then the likeliest of them with r²SCAN+rVV10. In r²SCAN+rVV10, at that k-point, the undistorted cell's highest filled orbital is 79% on S and 19% on Bi, counting only what lies within spheres about the atoms.", "No self-trapped hole was found. From the likeliest starting structure it spread too far to count as localised in both functionals, even when the forces that it exerts on the atoms were artificially increased. So the trapping energy is given as 0. A large polaron, wider than the cell, isn't ruled out.", "A starting distortion around a single atom was calculated for S and Bi, and for no other element. A lower state may have been missed, since the starting structures covered three of the six sites of S."]}, "run_times": {"this_property": ["Our DFT code, r²SCAN single point, 2 runs (20 atoms): 63 s (18 k-points) and 72 s (84 k-points) on 4 vCPUs (Intel Xeon).", "Our DFT code, r²SCAN single point with band energies, 3 runs (20 atoms, 18 k-points): from 47 s (bands at 35 k-points) to 75 s (bands at 67 k-points) on 4 vCPUs (Intel Xeon), summing to 3.2 min.", "Our DFT code, r²SCAN DFPT Γ-point phonons, permittivity and Born charges with their ground state (20 atoms, 36 k-points, 144-point k-mesh for the field's response in a reduced basis): 36 min on 16 vCPUs (Intel Xeon).", "Our DFT code, r²SCAN DFPT permittivity and Born charges with their ground state (20 atoms, 120 k-points, 384-point k-mesh for the field's response in a reduced basis): 20 min on 16 vCPUs (Intel Xeon).", "pydefect, finite-size charge corrections, 4 runs: 2 to 3 s each on 4 vCPUs (AMD EPYC), summing to 10 s."]}}